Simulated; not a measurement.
{"series": "Core levels after a step on α-cristobalite SiO₂(101) with 4.9 single silanols per nm²: first a precursor of Al binds at O–H and loses Me as CH₄; and in this step O₃ enters a C–H bond of the grafted group's Me", "what_changes": "the rest of the precursor", "about": "These values are gathered from the members' own records, and the series may have further members that aren't given here. A pair of members is compared in the methods that have both. The methods disagree on it if two put it in opposite orders, each by more than any stated margin, and it's otherwise too close to tell if one is within that margin. Signs are counted likewise. A percentage is null where the mean size is within the margin. Agreement between methods doesn't show that they're right.", "quantities": [{"quantity": "Al 2p3/2 binding energy from the clean face's vacuum level, in eV", "methods_and_checks": ["Plane-wave PAW DFT in VASP 6.6.1, as the difference of total energies with and without a core hole, corrected on a surface for the hole's periodic images. Each functional takes the same structure, which r²SCAN+rVV10 in our DFT code relaxed, mostly from a learned potential's proposal. Each element's binding energies are tied to one measured line, so the functionals' agreement on their size shows little, and it's their changes between members that test them. The runs have a frozen core, and on our test molecules r²SCAN's 2p shifts of Al, Si, P and S were on average 6 to 7% larger than all-electron PySCF's, by up to 0.6 eV, and some metals' were off by as large a share or more. A small shift whose initial- and final-state parts nearly cancel can be off by a larger one. A member with unlike atoms of an element gives the sort that its note names. Unless the quantity names an element, that atom can be of another element from one member to the next, as the one that binds comes first. Outside metals each face has its own zero, its vacuum level, so a change of binding energy between faces includes that of their potentials, and spectra wouldn't show it as it stands. Members can differ in their site and coverage, and their own records have the known errors."], "members": [{"member": "AlMe₂(OiPr) monomer", "note": "2p3/2 of Al in C4H10AlO4, bonded to O and C, and to 2 O of the surface; its sort is unchecked against measurements", "r²SCAN": 79.71, "HSE06": 79.69, "PBEsol": 79.55}, {"member": "AlMe₂Cl monomer", "note": "2p3/2 of Al in CH3AlClO3, bonded to C and Cl, and to 2 O of the surface; its sort is unchecked against measurements", "r²SCAN": 80.23, "HSE06": 80.21, "PBEsol": 80.04}, {"member": "AlMe₃ monomer", "note": "2p3/2 of Al in C2H6AlO3, bonded to 2 C, and to 2 O of the surface; its sort is unchecked against measurements", "r²SCAN": 79.37, "HSE06": 79.32, "PBEsol": 79.25}], "agreement": {"margin": 0.1, "all methods": {"on_each_member's_sign": {"agree": 3, "disagree": 0}, "on_each_pair's_order": {"agree": 3, "disagree": 0}}, "HSE06 against r²SCAN": {"on_each_member's_sign": {"agree": 3, "disagree": 0}, "on_each_pair's_order": {"agree": 3, "disagree": 0}, "mean_difference": -0.03, "mean_absolute_difference_as_percent_of_the_mean_size": 0.0, "mean_absolute_difference_in_changes_between_members_as_percent_of_their_mean_size": 3.5}, "PBEsol against r²SCAN": {"on_each_member's_sign": {"agree": 3, "disagree": 0}, "on_each_pair's_order": {"agree": 3, "disagree": 0}, "mean_difference": -0.157, "mean_absolute_difference_as_percent_of_the_mean_size": 0.2, "mean_absolute_difference_in_changes_between_members_as_percent_of_their_mean_size": 8.1}}}, {"quantity": "O 1s binding energy from the clean face's vacuum level, in eV", "methods_and_checks": ["Plane-wave PAW DFT in VASP 6.6.1, as the difference of total energies with and without a core hole, corrected on a surface for the hole's periodic images. Each functional takes the same structure, which r²SCAN+rVV10 in our DFT code relaxed, mostly from a learned potential's proposal. Each element's binding energies are tied to one measured line, so the functionals' agreement on their size shows little, and it's their changes between members that test them. The runs have a frozen core, and on our test molecules r²SCAN's 2p shifts of Al, Si, P and S were on average 6 to 7% larger than all-electron PySCF's, by up to 0.6 eV, and some metals' were off by as large a share or more. A small shift whose initial- and final-state parts nearly cancel can be off by a larger one. A member with unlike atoms of an element gives the sort that its note names. Unless the quantity names an element, that atom can be of another element from one member to the next, as the one that binds comes first. Outside metals each face has its own zero, its vacuum level, so a change of binding energy between faces includes that of their potentials, and spectra wouldn't show it as it stands. Members can differ in their site and coverage, and their own records have the known errors."], "members": [{"member": "AlMe₂(OiPr) monomer", "note": "1s of O in C4H10AlO4, bonded to H and O; its own record has a doubt; its sort is unchecked against measurements. Its energy was slow to settle, probably as electrons drifted into a level that the hole pulls down, so every functional's value may include some or all of that transfer.", "r²SCAN": 539.33, "HSE06": 539.57, "PBEsol": 539.26}, {"member": "AlMe₂Cl monomer", "note": "1s of O in CH3AlClO3, bonded to H and O; its own record has a doubt; its sort is unchecked against measurements. Its energy was slow to settle, probably as electrons drifted into a level that the hole pulls down, so every functional's value may include some or all of that transfer.", "r²SCAN": 539.45, "HSE06": 539.67, "PBEsol": 539.37}, {"member": "AlMe₃ monomer", "note": "1s of O in C2H6AlO3, bonded to H and O; its own record has a doubt; its sort is unchecked against measurements. Its energy was slow to settle, probably as electrons drifted into a level that the hole pulls down, so every functional's value may include some or all of that transfer.", "r²SCAN": 539.41, "HSE06": 539.56, "PBEsol": 539.39}], "agreement": {"margin": 0.1, "all methods": {"on_each_member's_sign": {"agree": 3, "disagree": 0}, "on_each_pair's_order": {"agree": 0, "disagree": 0, "too_close_to_tell": 3}}, "HSE06 against r²SCAN": {"on_each_member's_sign": {"agree": 3, "disagree": 0}, "on_each_pair's_order": {"agree": 0, "disagree": 0, "too_close_to_tell": 3}, "mean_difference": 0.203, "mean_absolute_difference_as_percent_of_the_mean_size": 0.0, "mean_absolute_difference_in_changes_between_members_as_percent_of_their_mean_size": null}, "PBEsol against r²SCAN": {"on_each_member's_sign": {"agree": 3, "disagree": 0}, "on_each_pair's_order": {"agree": 1, "disagree": 0, "too_close_to_tell": 2}, "mean_difference": -0.0567, "mean_absolute_difference_as_percent_of_the_mean_size": 0.0, "mean_absolute_difference_in_changes_between_members_as_percent_of_their_mean_size": null}}}, {"quantity": "C 1s binding energy from the clean face's vacuum level, in eV", "methods_and_checks": ["Plane-wave PAW DFT in VASP 6.6.1, as the difference of total energies with and without a core hole, corrected on a surface for the hole's periodic images. Each functional takes the same structure, which r²SCAN+rVV10 in our DFT code relaxed, mostly from a learned potential's proposal. Each element's binding energies are tied to one measured line, so the functionals' agreement on their size shows little, and it's their changes between members that test them. The runs have a frozen core, and on our test molecules r²SCAN's 2p shifts of Al, Si, P and S were on average 6 to 7% larger than all-electron PySCF's, by up to 0.6 eV, and some metals' were off by as large a share or more. A small shift whose initial- and final-state parts nearly cancel can be off by a larger one. A member with unlike atoms of an element gives the sort that its note names. Unless the quantity names an element, that atom can be of another element from one member to the next, as the one that binds comes first. Outside metals each face has its own zero, its vacuum level, so a change of binding energy between faces includes that of their potentials, and spectra wouldn't show it as it stands. Members can differ in their site and coverage, and their own records have the known errors."], "members": [{"member": "AlMe₂(OiPr) monomer", "note": "1s of C in C4H10AlO4, bonded to H, O and 2 C; its sort is unchecked against measurements", "r²SCAN": 291.89, "HSE06": 291.93, "PBEsol": 291.9}, {"member": "AlMe₂Cl monomer", "note": "1s of C in CH3AlClO3, bonded to 2 H, O and Al; its sort is unchecked against measurements", "r²SCAN": 291.03, "HSE06": 291.13, "PBEsol": 291.1}, {"member": "AlMe₃ monomer", "note": "1s of C in C2H6AlO3, bonded to 3 H and Al; its sort is unchecked against measurements", "r²SCAN": 289.22, "HSE06": 289.26, "PBEsol": 289.32}], "agreement": {"margin": 0.1, "all methods": {"on_each_member's_sign": {"agree": 3, "disagree": 0}, "on_each_pair's_order": {"agree": 3, "disagree": 0}}, "HSE06 against r²SCAN": {"on_each_member's_sign": {"agree": 3, "disagree": 0}, "on_each_pair's_order": {"agree": 3, "disagree": 0}, "mean_difference": 0.06, "mean_absolute_difference_as_percent_of_the_mean_size": 0.0, "mean_absolute_difference_in_changes_between_members_as_percent_of_their_mean_size": 2.2}, "PBEsol against r²SCAN": {"on_each_member's_sign": {"agree": 3, "disagree": 0}, "on_each_pair's_order": {"agree": 3, "disagree": 0}, "mean_difference": 0.06, "mean_absolute_difference_as_percent_of_the_mean_size": 0.0, "mean_absolute_difference_in_changes_between_members_as_percent_of_their_mean_size": 3.4}}}, {"quantity": "shift from the substrate's own line, of a surface atom that the species has changed, in eV", "methods_and_checks": ["Plane-wave PAW DFT in VASP 6.6.1, as the difference of total energies with and without a core hole, corrected on a surface for the hole's periodic images. Each functional takes the same structure, which r²SCAN+rVV10 in our DFT code relaxed, mostly from a learned potential's proposal. Each element's binding energies are tied to one measured line, so the functionals' agreement on their size shows little, and it's their changes between members that test them. The runs have a frozen core, and on our test molecules r²SCAN's 2p shifts of Al, Si, P and S were on average 6 to 7% larger than all-electron PySCF's, by up to 0.6 eV, and some metals' were off by as large a share or more. A small shift whose initial- and final-state parts nearly cancel can be off by a larger one. A member with unlike atoms of an element gives the sort that its note names. Unless the quantity names an element, that atom can be of another element from one member to the next, as the one that binds comes first. Outside metals each face has its own zero, its vacuum level, so a change of binding energy between faces includes that of their potentials, and spectra wouldn't show it as it stands. Members can differ in their site and coverage, and their own records have the known errors."], "members": [{"member": "AlMe₂(OiPr) monomer", "note": "1s of surface O bonded to Si, and to Al of the species; its sort is unchecked against measurements", "r²SCAN": -1.04, "HSE06": -1.06, "PBEsol": -0.99}, {"member": "AlMe₂Cl monomer", "note": "1s of surface O bonded to Si, and to Al of the species; its sort is unchecked against measurements", "r²SCAN": -0.98, "HSE06": -1.0, "PBEsol": -0.94}, {"member": "AlMe₃ monomer", "note": "1s of surface O bonded to Si, and to Al of the species; its sort is unchecked against measurements", "r²SCAN": -1.15, "HSE06": -1.19, "PBEsol": -1.1}], "agreement": {"margin": 0.1, "all methods": {"on_each_member's_sign": {"agree": 3, "disagree": 0}, "on_each_pair's_order": {"agree": 2, "disagree": 0, "too_close_to_tell": 1}}, "HSE06 against r²SCAN": {"on_each_member's_sign": {"agree": 3, "disagree": 0}, "on_each_pair's_order": {"agree": 2, "disagree": 0, "too_close_to_tell": 1}, "mean_difference": -0.0267, "mean_absolute_difference_as_percent_of_the_mean_size": 2.5, "mean_absolute_difference_in_changes_between_members_as_percent_of_their_mean_size": 11.8}, "PBEsol against r²SCAN": {"on_each_member's_sign": {"agree": 3, "disagree": 0}, "on_each_pair's_order": {"agree": 2, "disagree": 0, "too_close_to_tell": 1}, "mean_difference": 0.0467, "mean_absolute_difference_as_percent_of_the_mean_size": 4.4, "mean_absolute_difference_in_changes_between_members_as_percent_of_their_mean_size": 5.9}}}]}